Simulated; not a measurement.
{"series": "The ions of M(EtCp)(CO)2, in the gas", "what_changes": "the central atom, M", "about": "These values are gathered from the members' own records, and the series may have further members that aren't given here. A pair of members is compared in the methods that have both. The methods disagree on it if two put it in opposite orders, each by more than any stated margin, and it's otherwise too close to tell if one is within that margin. Signs are counted likewise. A percentage is null where the mean size is within the margin. Agreement between methods doesn't show that they're right.", "quantities": [{"quantity": "the vertical ionisation energy, in eV", "methods_and_checks": ["Single points in PySCF, in a triple-zeta basis with diffuse functions (quadruple zeta for CCSD(T)), on ωB97X-D3(BJ) structures, with a shared spin–orbit shift and, unless the value is vertical, zero-point energy. A member may never have been made. The check that follows covers only the members that are marked as within it. On 24 measured vertical ionisation energies of transition metals' compounds (d⁰ and d¹⁰ halides and oxides, metallocenes and two carbonyls), ωB97M-V is off by a mean of 0.22 eV (2.3%), which passes the limit of 5% that was set beforehand, as do its trends."], "members": [{"member": "Mo(EtCp)(CO)2", "note": "It's within the check. In ωB97M-V, Mo(EtCp)(CO)2⁺ at the neutral's structure is a mixture of spins (⟨S²⟩ is 0.47, against 0.00 for a pure singlet), and no energy is corrected for that.", "ωB97M-V": 6.94, "PBE0-D3(BJ)": 7.02, "r²SCAN-D4": 7.05, "B2GP-PLYP-D3(BJ)": 7.09}, {"member": "Ru(EtCp)(CO)2", "ωB97M-V": 6.94, "PBE0-D3(BJ)": 7.01, "r²SCAN-D4": 7.03, "B2GP-PLYP-D3(BJ)": 6.93}, {"member": "Rh(EtCp)(CO)2", "ωB97M-V": 7.45, "PBE0-D3(BJ)": 7.42, "r²SCAN-D4": 7.42, "B2GP-PLYP-D3(BJ)": 7.49}, {"member": "Ir(EtCp)(CO)2", "ωB97M-V": 7.46, "PBE0-D3(BJ)": 7.43, "r²SCAN-D4": 7.39, "B2GP-PLYP-D3(BJ)": 7.5}], "agreement": {"margin": 0.05, "all methods": {"on_each_member's_sign": {"agree": 4, "disagree": 0}, "on_each_pair's_order": {"agree": 4, "disagree": 0, "too_close_to_tell": 2}}, "PBE0-D3(BJ) against ωB97M-V": {"on_each_member's_sign": {"agree": 4, "disagree": 0}, "on_each_pair's_order": {"agree": 4, "disagree": 0, "too_close_to_tell": 2}, "mean_difference": 0.0225, "mean_absolute_difference_as_percent_of_the_mean_size": 0.7, "mean_absolute_difference_in_changes_between_members_as_percent_of_their_mean_size": 20.8}, "r²SCAN-D4 against ωB97M-V": {"on_each_member's_sign": {"agree": 4, "disagree": 0}, "on_each_pair's_order": {"agree": 4, "disagree": 0, "too_close_to_tell": 2}, "mean_difference": 0.025, "mean_absolute_difference_as_percent_of_the_mean_size": 1.0, "mean_absolute_difference_in_changes_between_members_as_percent_of_their_mean_size": 31.9}, "B2GP-PLYP-D3(BJ) against ωB97M-V": {"on_each_member's_sign": {"agree": 4, "disagree": 0}, "on_each_pair's_order": {"agree": 4, "disagree": 0, "too_close_to_tell": 2}, "mean_difference": 0.055, "mean_absolute_difference_as_percent_of_the_mean_size": 0.8, "mean_absolute_difference_in_changes_between_members_as_percent_of_their_mean_size": 23.2}}}, {"quantity": "the adiabatic ionisation energy, in eV", "methods_and_checks": ["Single points in PySCF, in a triple-zeta basis with diffuse functions (quadruple zeta for CCSD(T)), on ωB97X-D3(BJ) structures, with a shared spin–orbit shift and, unless the value is vertical, zero-point energy. A member may never have been made. Each ion has the lowest form that any start reached. Other isomers weren't searched for, and may lie lower. The check that follows covers only the members that are marked as within it. On 23 measured adiabatic ionisation energies of transition metals' compounds (small oxides, carbonyls, Cp compounds and three monofluorides), ωB97M-V is off by a mean of 0.22 eV (2.9%), which passes the limit of 5% that was set beforehand, as do its trends."], "members": [{"member": "Mo(EtCp)(CO)2", "note": "Mo(EtCp)(CO)2⁺ has 1 new Mo–H contact at a bonding distance (2.09 Å). So this value isn't comparable with an intact ion's. The triplet of Mo(EtCp)(CO)2⁺ lies too close to its singlet to be sure of its spin.", "ωB97M-V": 6.56, "PBE0-D3(BJ)": 6.72, "r²SCAN-D4": 6.82, "B2GP-PLYP-D3(BJ)": 6.67}, {"member": "Ru(EtCp)(CO)2", "note": "Ru(EtCp)(CO)2⁺ has 1 new Ru–H contact at a bonding distance (2.02 Å). So this value isn't comparable with an intact ion's.", "ωB97M-V": 6.53, "PBE0-D3(BJ)": 6.68, "r²SCAN-D4": 6.78, "B2GP-PLYP-D3(BJ)": 6.61}, {"member": "Rh(EtCp)(CO)2", "ωB97M-V": 7.08, "PBE0-D3(BJ)": 7.15, "r²SCAN-D4": 7.22, "B2GP-PLYP-D3(BJ)": 7.31}, {"member": "Ir(EtCp)(CO)2", "ωB97M-V": 7.15, "PBE0-D3(BJ)": 7.21, "r²SCAN-D4": 7.25, "B2GP-PLYP-D3(BJ)": 7.33}], "agreement": {"margin": 0.05, "all methods": {"on_each_member's_sign": {"agree": 4, "disagree": 0}, "on_each_pair's_order": {"agree": 4, "disagree": 0, "too_close_to_tell": 2}}, "PBE0-D3(BJ) against ωB97M-V": {"on_each_member's_sign": {"agree": 4, "disagree": 0}, "on_each_pair's_order": {"agree": 5, "disagree": 0, "too_close_to_tell": 1}, "mean_difference": 0.11, "mean_absolute_difference_as_percent_of_the_mean_size": 1.6, "mean_absolute_difference_in_changes_between_members_as_percent_of_their_mean_size": 16.0}, "r²SCAN-D4 against ωB97M-V": {"on_each_member's_sign": {"agree": 4, "disagree": 0}, "on_each_pair's_order": {"agree": 4, "disagree": 0, "too_close_to_tell": 2}, "mean_difference": 0.188, "mean_absolute_difference_as_percent_of_the_mean_size": 2.7, "mean_absolute_difference_in_changes_between_members_as_percent_of_their_mean_size": 24.8}, "B2GP-PLYP-D3(BJ) against ωB97M-V": {"on_each_member's_sign": {"agree": 4, "disagree": 0}, "on_each_pair's_order": {"agree": 4, "disagree": 0, "too_close_to_tell": 2}, "mean_difference": 0.15, "mean_absolute_difference_as_percent_of_the_mean_size": 2.2, "mean_absolute_difference_in_changes_between_members_as_percent_of_their_mean_size": 21.8}}}, {"quantity": "the adiabatic electron affinity, in eV", "methods_and_checks": ["Single points in PySCF, in a triple-zeta basis with diffuse functions (quadruple zeta for CCSD(T)), on ωB97X-D3(BJ) structures, with a shared spin–orbit shift and, unless the value is vertical, zero-point energy. A member may never have been made. Each ion has the lowest form that any start reached. Other isomers weren't searched for, and may lie lower. The check that follows covers only the members that are marked as within it. On 36 measured adiabatic electron affinities of transition metals' compounds (mostly oxides and carbonyls, with only two halides), ωB97M-V is off by a mean of 0.20 eV (9.8%), which passes the limit of 12% that was set beforehand, as do its trends."], "members": [{"member": "Mo(EtCp)(CO)2", "note": "It's within the check. ", "ωB97M-V": 1.45, "PBE0-D3(BJ)": 1.57, "r²SCAN-D4": 1.63, "B2GP-PLYP-D3(BJ)": 1.86}, {"member": "Ru(EtCp)(CO)2", "ωB97M-V": 1.69, "PBE0-D3(BJ)": 1.73, "r²SCAN-D4": 1.81, "B2GP-PLYP-D3(BJ)": 2.11}, {"member": "Rh(EtCp)(CO)2", "ωB97M-V": 0.42, "PBE0-D3(BJ)": 0.53, "r²SCAN-D4": 0.74, "B2GP-PLYP-D3(BJ)": 0.6}, {"member": "Ir(EtCp)(CO)2", "ωB97M-V": 0.04, "PBE0-D3(BJ)": 0.2, "r²SCAN-D4": 0.43, "B2GP-PLYP-D3(BJ)": 0.29}], "agreement": {"margin": 0.05, "all methods": {"on_each_member's_sign": {"agree": 3, "disagree": 0, "too_close_to_tell": 1}, "on_each_pair's_order": {"agree": 6, "disagree": 0}}, "PBE0-D3(BJ) against ωB97M-V": {"on_each_member's_sign": {"agree": 3, "disagree": 0, "too_close_to_tell": 1}, "on_each_pair's_order": {"agree": 6, "disagree": 0}, "mean_difference": 0.108, "mean_absolute_difference_as_percent_of_the_mean_size": 11.9, "mean_absolute_difference_in_changes_between_members_as_percent_of_their_mean_size": 6.2}, "r²SCAN-D4 against ωB97M-V": {"on_each_member's_sign": {"agree": 3, "disagree": 0, "too_close_to_tell": 1}, "on_each_pair's_order": {"agree": 6, "disagree": 0}, "mean_difference": 0.253, "mean_absolute_difference_as_percent_of_the_mean_size": 28.1, "mean_absolute_difference_in_changes_between_members_as_percent_of_their_mean_size": 15.9}, "B2GP-PLYP-D3(BJ) against ωB97M-V": {"on_each_member's_sign": {"agree": 3, "disagree": 0, "too_close_to_tell": 1}, "on_each_pair's_order": {"agree": 6, "disagree": 0}, "mean_difference": 0.315, "mean_absolute_difference_as_percent_of_the_mean_size": 35.0, "mean_absolute_difference_in_changes_between_members_as_percent_of_their_mean_size": 14.7}}}, {"quantity": "the peak of the total cross section for ionisation by electrons, in Å²", "methods_and_checks": ["The binary-encounter-Bethe (BEB) model, on PySCF's Hartree–Fock orbitals with its threshold moved to DFT's ionisation energy, or on G₀W₀'s levels from ωB97X-D3(BJ). Both have core potentials beyond Ne. On 1 measured peak cross section of a transition metal's compound, BEB on Hartree–Fock's levels is off by 0.30 Å² (2.0%), but that is too few to judge."], "members": [{"member": "Mo(EtCp)(CO)2", "BEB on Hartree–Fock's levels": 26.5, "BEB on G₀W₀'s levels": 30.7}, {"member": "Ru(EtCp)(CO)2", "BEB on Hartree–Fock's levels": 25.2, "BEB on G₀W₀'s levels": 29.9}, {"member": "Rh(EtCp)(CO)2", "BEB on Hartree–Fock's levels": 25.3, "BEB on G₀W₀'s levels": 29.9}, {"member": "Ir(EtCp)(CO)2", "BEB on Hartree–Fock's levels": 25.6, "BEB on G₀W₀'s levels": 30.2}], "agreement": {"BEB on G₀W₀'s levels against BEB on Hartree–Fock's levels": {"on_each_member's_sign": {"agree": 4, "disagree": 0}, "on_each_pair's_order": {"agree": 5, "disagree": 0, "too_close_to_tell": 1}, "mean_difference": 4.52, "mean_absolute_difference_as_percent_of_the_mean_size": 17.6, "mean_absolute_difference_in_changes_between_members_as_percent_of_their_mean_size": 35.7}}}, {"quantity": "the mean static electronic polarisability, in Å³", "methods_and_checks": ["ωB97M-V without its VV10 term, in PySCF, with all electrons in x2c-TZVPPall and diffuse functions. The polarisability is the electronic part alone, from the dipole in small static fields. The check that follows covers only the members that are marked as within it. On 16 measured polarisabilities (of hydrides, halides, three metallocenes and OsO4), ωB97M-V is off by a mean of 0.31 Å³ (3.6%), which passes the limit of 6% that was set beforehand, as do its trends."], "members": [{"member": "Mo(EtCp)(CO)2", "ωB97M-V": 22.1}, {"member": "Ru(EtCp)(CO)2", "ωB97M-V": 21.0}, {"member": "Rh(EtCp)(CO)2", "ωB97M-V": 20.8}, {"member": "Ir(EtCp)(CO)2", "ωB97M-V": 20.9}]}]}